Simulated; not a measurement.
{"formula": "Ba3Sr", "space_group": "P4/mmm", "property": "optical response and colour of a metal", "method": {"name": "r²SCAN", "program": "dft", "known_error": "In our tests on 21 metals, its reflectance near 633 nm missed the measured one by 4 percentage points in the median, but by 19 to 28 in copper, TiN and AuAl₂, and in an earlier test by 38 in VN."}, "notes": ["The spectrum is that of independent particles, without local fields or spin–orbit coupling. The free electrons' damping isn't calculated, but taken as 0.1 eV. The transitions between bands are smeared by 0.1 eV, and their lifetimes, which would smooth peaks and dips, are left out.", "A reflectance is a flat surface's at normal incidence, and the colour is that of its mirror reflection in daylight. They and ε are means over polarisations. The film is free-standing and has that mean ε, and the sunlight is AM1.5G. The sphere is far smaller than the wavelength, and a value for a range is a mean over photon energy.", "These are the figures of the magnetic order that is given, and can change much with that order. The plasma energy and colour can be far off if the moments are false.", "The lowest plasmon is taken as the first energy at which ε₁ rises through zero with an ε₂ under 2, or under 5 if that zero is sharp. The strongest peak of energy loss can lie far higher."], "caution": "The crystal's structure or ground state is in some doubt; see the notes after the results.", "values": {"unscreened_plasma_energy_of_free_electrons_eV": 1.94, "least_unscreened_plasma_energy_over_polarisations_eV": 1.8, "polarisation_of_plasmon_and_onset": "along c", "lowest_plasmon_eV": 7.05, "interband_onset_eV": null, "reflectance_percent": {"450 nm": 48, "550 nm": 52, "633 nm": 54, "650 nm": 55}, "permittivity_at_633_nm": {"ε1": -4.5, "ε2": 7.1}, "interband_ε2": {"0.5 eV": 39, "0.75 eV": 26, "1 eV": 21, "1.25 eV": 15, "1.5 eV": 12, "2 eV": 6.8, "3 eV": 2.8, "5 eV": 1.5}, "plasmonic_quality_−ε1/ε2_at_633_nm": 0.62, "colour_CIELAB": {"L*": 77, "a*": 1, "b*": 5, "C*": 5}, "sunlight_absorbed_by_an_opaque_piece_percent": 46, "daylight_through_a_10_nm_film_percent": 55, "width_of_hyperbolic_range_eV": 0.0, "absorption_of_a_small_sphere_in_water_um2_per_um3": {"400 to 700 nm": 55, "700 to 1350 nm": 11}, "mean_interband_ε2_from_800_to_2500_nm": 21}, "structure": {"cell": {"a": 5.031, "c": 10.264}, "sites": [["Ba", "1a", 0, 0, 0], ["Ba", "2h", 0.5, 0.5, 0.2594], ["Sr", "1b", 0, 0, 0.5]], "relaxed_in": "r²SCAN", "starting_structure": "a calculated one from the Alexandria database"}, "ground_state": {"method": "r²SCAN", "program": "dft", "energy_above_hull_meV_per_atom": 0, "magnetic_order": "ferromagnetic"}, "notes_on_the_results": {"notes": ["The free electrons' plasma energy is 1.94 eV (1.8 across c and 2.2 along c). The plasmon is given for light polarised along c, where the crystal conducts best. That polarisation's ε₁ first rises through zero at 3.47 eV, but with an ε₂ of 2.9 that is too damped to count as a plasmon. With such a loss a zero counts only if its width is under a fifth of its energy, and this one's width is 2.79 eV. The lowest zero that is sharp, or has little loss, is the plasmon at 7.05 eV. By axis, the lowest plasmons are: 3.71 eV across c and 7.05 eV (a zero at 3.47 eV is too damped) along c.", "Up to 8 eV, the mean ε₂ of the transitions between bands has a local peak of 3.3 at 4.2 eV. For light polarised along c, the ε₂ of the transitions between bands is already over 1 at 0.3 eV, the lowest energy that is looked at, so no onset is given. A clear window, in which it stays under 1 just above the plasmon, is looked for only where the plasmon lies under 5 eV.", "At 633 nm, depending on the polarisation, it reflects 53% across c and 56% along c, a contrast of 3 points.", "Between 0.5 and 5 eV, a small sphere of it in water absorbs with its most prominent peak at 4.48 eV, where its cross-section for each volume is 111 μm² per μm³ and ε is −1.5 + 2.0i for the polarisation that absorbs most. The sphere's plasmon needs ε₁ near −3.5 and a small ε₂.", "From 3.71 eV to 4.13 eV, ε₁ is negative for one polarisation and positive for another, and that is the widest of several such stretches. But to count as hyperbolic it has to be larger in size than ε₂ in both, and no such range is 0.05 eV wide. Within that stretch it comes nearest at 4.00 eV, where ε is 0.35 + 2.8i across c and −0.82 + 3.4i along c.", "The remaining notes are on the crystal's structure and ground state.", "DFT often gives a metal weak moments that the real one lacks, so this one's may not be real."]}, "run_times": {"this_property": ["r²SCAN single point with independent-particle optics (4 atoms, 800 k-points, 400-point k-mesh for the optics, 107 bands, k·p interpolation between the k-points, spin-polarised): 2.5 min on 4 vCPUs (AMD EPYC)."]}}